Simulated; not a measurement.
{"formula": "LiMn3Se2S4", "space_group": "P-3m1", "property": "optical response and colour of a metal", "method": {"name": "r²SCAN+rVV10", "program": "dft", "known_error": "In our tests on 21 metals, its reflectance near 633 nm missed the measured one by 4 percentage points in the median, but by 19 to 28 in copper, TiN and AuAl₂, and in an earlier test by 38 in VN."}, "notes": ["The spectrum is that of independent particles, without local fields or spin–orbit coupling. The free electrons' damping isn't calculated, but taken as 0.1 eV. The transitions between bands are smeared by 0.1 eV, and their lifetimes, which would smooth peaks and dips, are left out.", "A reflectance is a flat surface's at normal incidence, and the colour is that of its mirror reflection in daylight. They and ε are means over polarisations. The film is free-standing and has that mean ε, and the sunlight is AM1.5G. The sphere is far smaller than the wavelength, and a value for a range is a mean over photon energy.", "These are the figures of the magnetic order that is given, and can change much with that order. The plasma energy and colour can be far off if the moments are false. Local fields would change ε most for light polarised perpendicular to its layers.", "The lowest plasmon is taken as the first energy at which ε₁ rises through zero with an ε₂ under 2, or under 5 if that zero is sharp. The strongest peak of energy loss can lie far higher. Over 8 eV ε₁ often grazes zero, so the plasmon can be many eV wide, and another zero could have counted. Its energy hasn't been tested against measurement.", "The remaining notes are on the crystal's structure and ground state.", "Without a U, r²SCAN+rVV10 can turn an insulating sulfide or selenide with moments into a metal, as r²SCAN did GaV₄S₈ in our tests, though most such metals had no gap in HSE06 either.", "r²SCAN+rVV10 can give a metal moments that are too large, or that the real one lacks, and can choose the wrong order."], "caution": "The crystal's structure or ground state is in some doubt; see the notes after the results.", "structure": {"cell": {"a": 3.468, "c": 17.283}, "sites": [["Li", "1a", 0, 0, 0], ["Mn", "1b", 0, 0, 0.5], ["Mn", "2c", 0, 0, 0.1745], ["Se", "2d", "1/3", "2/3", 0.4166], ["S", "2d", "1/3", "2/3", 0.0934], ["S", "2d", "1/3", "2/3", 0.752]], "relaxed_in": "r²SCAN+rVV10", "starting_structure": "a calculated one from the Open Quantum Materials Database"}, "values": {"unscreened_plasma_energy_of_free_electrons_eV": 2.34, "least_unscreened_plasma_energy_over_polarisations_eV": 1.76, "polarisation_of_plasmon_and_onset": "across c", "lowest_plasmon_eV": 20.5, "interband_onset_eV": null, "reflectance_percent": {"450 nm": 36, "550 nm": 40, "633 nm": 40, "650 nm": 40}, "permittivity_at_633_nm": {"ε1": 5.7, "ε2": 12}, "interband_ε2": {"0.5 eV": 30, "0.75 eV": 17, "1 eV": 13, "1.25 eV": 8.3, "1.5 eV": 11, "2 eV": 12, "3 eV": 9.1, "5 eV": 5.1}, "colour_CIELAB": {"L*": 69, "a*": -2, "b*": 4, "C*": 5}, "sunlight_absorbed_by_an_opaque_piece_percent": 59, "daylight_through_a_10_nm_film_percent": 37, "width_of_hyperbolic_range_eV": 0.0, "absorption_of_a_small_sphere_in_water_um2_per_um3": {"400 to 700 nm": 17, "700 to 1350 nm": 8.3}, "mean_interband_ε2_from_800_to_2500_nm": 14}, "ground_state": {"method": "r²SCAN+rVV10", "program": "dft", "energy_above_hull_meV_per_atom": 28, "magnetic_order": "ferromagnetic"}, "notes_on_the_results": {"notes": ["The free electrons' plasma energy is 2.34 eV (2.6 across c and 1.8 along c). The plasmon is given for light polarised across c, where the crystal conducts best. That polarisation's ε₁ first rises through zero at 0.77 eV, but with an ε₂ of 19 that is too damped to count as a plasmon. The lowest zero that is sharp, or has little loss, is the plasmon at 20.50 eV.", "Up to 8 eV, the mean ε₂ of the transitions between bands has a local peak of 12 at 2.0 eV. For light polarised across c, the ε₂ of the transitions between bands is already over 1 at 0.3 eV, the lowest energy that is looked at, so no onset is given. A clear window, in which it stays under 1 just above the plasmon, is looked for only where the plasmon lies under 5 eV.", "At 633 nm, depending on the polarisation, it reflects 42% across c and 35% along c, a contrast of 7 points.", "Between 0.5 and 5 eV, a small sphere of it in water absorbs with its most prominent peak at 1.14 eV, where its cross-section for each volume is 11 μm² per μm³ and ε is −0.20 + 5.7i for the polarisation that absorbs most. By 5 eV that cross-section has risen further, to 70. The sphere's plasmon needs ε₁ near −3.5 and a small ε₂.", "From 4.51 eV to 5.37 eV, ε₁ is negative for one polarisation and positive for another, and that is the widest of several such stretches. But to count as hyperbolic it has to be larger in size than ε₂ in both, and no such range is 0.05 eV wide. Within that stretch it comes nearest at 4.72 eV, where ε is −0.88 + 5.8i across c and 2.2 + 7.0i along c.", "The remaining notes are on the crystal's structure and ground state.", "The crystal's relaxation moved far from the starting structure."]}, "run_times": {"this_property": ["r²SCAN+rVV10 single point with independent-particle optics (10 atoms, 784 k-points, 127 bands, k·p interpolation between the k-points, spin-polarised): 1.9 min on 16 vCPUs (Intel Xeon)."]}}